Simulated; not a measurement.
{"formula": "KAgNpS3", "space_group": "Cmcm", "property": "electric field gradients and quadrupole couplings", "method": {"name": "r²SCAN", "program": "dft", "known_error": "In our tests on 74 crystals, none a known magnet or with a U, 83 quadrupole couplings lay typically 10% from the measured ones, but small ones can be far off, and in four salts with nearly degenerate d orbitals Fe's Mössbauer splittings were mostly 1.6 to 3 times too large."}, "notes": ["The gradients are for atoms at rest. Vzz is the tensor's principal value of largest size. A coupling is the size of eQVzz/h, for the isotope's tabulated quadrupole moment Q (Stone, IAEA, INDC(NDS)-0833, 2021). A site's number counts its element's sites in the structure's order.", "Spin–orbit coupling is left out, which can move the gradients at and beside Np. In our tests it moved some heavy elements' by next to nothing, and Bi's in Bi₂Se₃ by over half.", "The gradients are those of the magnetic state, whose order, uneven filling of the orbitals or slight distortion can give a site a gradient or an asymmetry that the structure's symmetry forbids. Where it makes a site's atoms differ, the largest is given. An NQR line leaves out the hyperfine field of that order, which would split it.", "The remaining notes are on the crystal's structure and ground state.", "A partly filled 5f shell has several states in r²SCAN, and a calculation can end in one that is up to 0.1 eV per atom above the lowest, with another gap and another ranking of the magnetic orders.", "The ground state's moments on neptunium are the spins alone, without the orbital moments that spin–orbit coupling brings. The real moments on neptunium, and their order, may be quite different, or they may vanish.", "r²SCAN puts the filled 5f levels of neptunium too high and the empty ones too low, so the real gap may be much wider than r²SCAN's.", "With spin–orbit coupling a gap in r²SCAN is usually too narrow, so it needn't be nearer the real one than the gap without.", "r²SCAN can choose the wrong magnetic order, or give one to a crystal that really has none."], "caution": "The crystal's structure or ground state is in some doubt; see the notes after the results.", "values": {"sites": {"K": {"Vzz_1e21_V_per_m2": 0.58, "asymmetry": 0.26, "Vzz_axis": "along a", "isotope": "39K", "quadrupole_coupling_size_MHz": 0.844, "highest_NQR_line_MHz": 0.427}, "Ag": {"Vzz_1e21_V_per_m2": -4.7, "asymmetry": 0.16}, "Np": {"Vzz_1e21_V_per_m2": null}, "S1": {"Vzz_1e21_V_per_m2": 2.77, "asymmetry": 0.74, "isotope": "33S", "quadrupole_coupling_size_MHz": 4.64, "highest_NQR_line_MHz": 2.52}, "S2": {"Vzz_1e21_V_per_m2": 5.05, "asymmetry": 0.26, "isotope": "33S", "quadrupole_coupling_size_MHz": 8.48, "highest_NQR_line_MHz": 4.29}}}, "structure": {"cell": {"a": 4.104, "b": 14.027, "c": 10.491}, "sites": [["K", "4c", 0, 0.2612, 0.25], ["Ag", "4c", 0, 0.5465, 0.25], ["Np", "4a", 0, 0, 0], ["S", "4c", 0, 0.9382, 0.25], ["S", "8f", 0, 0.3743, 0.5404]], "relaxed_in": "r²SCAN", "starting_structure": "a measured one from the Crystallography Open Database"}, "ground_state": {"method": "r²SCAN", "program": "dft", "energy_above_hull_meV_per_atom": 0, "magnetic_order": "ferromagnetic", "kind_of_order_is_decided_in_this_method": false}, "notes_on_the_results": {"notes": ["In 10²¹ V/m², Vzz comes out as −17.7 (asymmetry 0.53) at Np. That isn't given as a value, since the f shell may be partly filled, and this calculation can't be relied on for which of its orbitals are filled.", "The remaining notes are on the crystal's structure and ground state.", "The magnetic order is undecided, since the lowest states are too close to rank with confidence."]}, "run_times": {"this_property": ["r²SCAN single point with electric field gradients (12 atoms, 144 k-points, spin-polarised): 3.1 min on 16 vCPUs (AMD EPYC)."]}}